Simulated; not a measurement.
{"property": "capture of carriers at a defect's level", "host": "β-Ga₂O₃", "formula": "Ga2O3", "space_group": "C2/m", "defect": "C on a site of O next to Li on a site of Ga", "symbol": "C_O–Li_Ga", "level": "(+2/+1)", "lies_on": "site 2 of Ga's 2 kinds (6 O at a mean 2.00 Å in the crystal) and site 2 of O's 3 kinds (4 Ga at a mean 2.01 Å in the crystal)", "series": ["Capture at the levels of C_O–Li_Ga in β-Ga₂O₃", "Capture at the (+2/+1) level of C_O in β-Ga₂O₃, alone and with a neighbouring defect", "Capture at the (+2/+1) level of Li_Ga in β-Ga₂O₃, alone and with a neighbouring defect"], "method": "Every value is calculated by DFT, and not measured, in our plane-wave PAW DFT code. Each is under its method's name: the screened hybrid HSE06; DD-r²SCAN, which is r²SCAN with a share of 1/ε∞ = 0.265 of unscreened exact exchange; the middle-range hybrid HISS; or plain r²SCAN, whose gap is too narrow. The cell has 170 sites, on r²SCAN's lattice, with one mean-value k-point and smooth cutoffs centred on 510 eV (HSE06 and HISS) and 540 eV (DD-r²SCAN and r²SCAN). Each charge's start came from a search of many sites, shapes and spins in r²SCAN and HSE06, on an earlier build. HSE06 relaxed those starts. To find two states that a downhill path joins, one charge's structure is then given the other charge and relaxed. Each method relaxed both states at those spins, and followed each along the line through the minima, with closed shells kept unpolarised. Lower electronic states were searched for at both minima's structures, and not at the other points. The points take a looser SCF tolerance than the default, which moved a test's energy by under 0.2 meV. Where the carrier leaves its orbital on the defect, the difference of the two curves is extended as a straight line. Levels have Kumagai and Oba's correction (Phys. Rev. B 89, 195205), and count from that method's own band edges. The ions beyond the cell are added, as a second vibration that a point charge displaces, to the relaxation energies, Huang–Rhys factors, light, barriers and cross-sections. Cross-sections follow Alkauskas, Yan and Van de Walle (Phys. Rev. B 90, 075202), on each method's anharmonic curves. All take HSE06's electron–phonon coupling with the bands within 26 meV of the edge, uncorrected for the cell's charge, and a point charge's Sommerfeld factor at HSE06's harmonic mean mass. That analysis is by our own code. There is no spin–orbit coupling, dispersion term, vibrational entropy or narrowing of the gap by vibrations.", "lab_check": {"result": "This kind missed most of the marks that were set before it was compared with measurements. Only its levels passed. The figures are HSE06's, mostly for Si, Ge and GaN, and no gate oxide or silicon nitride was checked.", "levels": "Passed in HSE06 and DD-r²SCAN, and missed in the other two. 55 of 57 were found, and missed by 0.13 eV on average (10% of the gap), and by up to 0.67. DD-r²SCAN's missed by 0.13, HISS's by 0.18 and r²SCAN's by 0.28. Differences within a host missed by 0.14 eV, which is 90% of their mean size, though those over 0.2 eV had the right sign in 93% of pairs. The only three in oxides (Ga₂O₃ and ZnO) were all about 0.4 eV too shallow (34 to 71% of their depth). HSE06's gaps of GaN and AlN are 8% too narrow, and the other hybrids' 5 to 16% too wide. Oxides' gaps may be further off.", "relaxation_energies": "Missed. 20 were too large by 0.17 eV on average (53% of the measured mean), as an offset and not a factor, and the other hybrids' were larger still. In GaN about 0.07 eV of that comes from how the measured ones are defined. Changes within a host were good to 28%, and those over 0.1 eV had the right sign in 96% of pairs. Ten phonon energies were 37% too low, largely as they leave out the ions beyond the cell.", "light": "Missed. All 16 energies were too low, by 0.45 eV on average (17%; DD-r²SCAN's missed by 12% and HISS's by 11%) and by up to 1.3 in ZnO, though changes over 0.2 eV within a host all had the right sign. Ten widths in GaN were within 11% on average, but their order was unreliable.", "cross_sections": "Missed badly. 30 of 44 got a value. The 16 that release under three times their relaxation energy were off by a median factor of 10, and by up to 10⁵. The other 14 were off by a median factor of about 6,000, and by up to 10¹⁰ or more, nearly all too low, as were all 7 at attractive centres.", "barriers": "Missed. The cross-sections' own had a value for only 11, which missed by 0.02 eV on average, or as much as their size. Of the 16 classical barriers on the curves, 8 were under 0.1 eV, and the rest were 0.12 to 2.3 eV. So a high barrier or a small cross-section here doesn't show that the real capture is slow."}, "known_error": "A random sample, of 69 levels of 25 defects, was repeated in HSE06 in a cell about twice as large, at one k-point. In gaps over 2 eV the levels moved by 0.3% of the gap on average, the relaxation energies by 1.5% of their mean and the barriers by 5% of theirs. In narrower gaps those were 1.3%, 7% and 27%, the last mostly in a few cases. Cross-sections typically moved under twofold, but at worst by over 10⁵ (in Ge). By the later, fuller set of those repeats, about one in nine distances between the minima, and one in seven Huang–Rhys factors, moved by 10% or more. Searching 26 crossings in all coordinates changed their barriers by about 20% of their mean, and lowered 5 by over 0.1 eV. In a small cell, VASP's HSE06 repeated 172 sums of the two relaxation energies to 0.3% of their mean in the wider gaps, and to 0.5% in the narrower. In one more it ended in another electronic state, and was 55% higher. A barrier that rests on an extended curve is rough. Searching 61 defects again, with three times the random moves, found a lower state at 7 of their 183 stable charges (4%).", "definitions": "Q is the mass-weighted distance along the straight line from the higher charge's minimum (x = 0) to the lower's (x = 1). A charge's relaxation energy is its energy at the other's structure above its own minimum. Its phonon energy is from the cell's curvature along Q about that minimum, and its Huang–Rhys factor counts the phonons in its relaxation. A barrier on the curves is the least classical energy at which the two states meet, with the carrier at its band's edge. Tunnelling or a crossing off the line can make a real activation energy far lower, and a repulsive centre's field adds to it. Marcus's is (released − λ)²/4λ, for the mean relaxation energy λ, where the two are within twofold. A capture is inverted if it releases more than the final charge's relaxation energy. Light's energies are vertical ones, between the level and that band's edge. They're given where they lie in the gap and both charges keep the carrier on the defect, and don't show that it glows. A width is at half height, for a Gaussian. It takes one vibration along the line for all those in the cell, and so is narrower than they would give wherever soft and stiff ones both take part. A cross-section is for direct capture by many phonons alone, into one final structure, and is the coefficient over √(3kT/m), with the density-of-states mass. It leaves out capture through excited or hydrogen-like states, other vibrations, Auger capture and light, so a real one can be far larger. The carrier is taken to be in its band, though many oxides trap holes by themselves. A host's atom between the sites, with an empty site beside it, has sometimes just swung aside by about 1 Å, with its bonds whole. A small v is a vacancy.", "notes_with_values_in_HSE06_unless_they_name_another_method": ["In this host HSE06 traps a hole with no defect, about 0.24 eV from its band's edge. So a defect binds one only by as much as its level is deeper than that.", "Some of these results are doubtful; see the notes after them."], "band_gap_eV": {"HSE06": 4.21, "DD-r²SCAN": 5.54, "HISS": 5.39, "r²SCAN": 3.02}, "level_above_valence_band_eV": {"HSE06": 3.66, "DD-r²SCAN": 4.32, "HISS": 4.31, "r²SCAN": 2.68}, "distance_between_the_minima_u½Å": {"HSE06": 2.99, "DD-r²SCAN": 2.99, "HISS": 2.96, "r²SCAN": 3.01}, "longest_move_of_an_atom_Å": {"HSE06": 0.3, "DD-r²SCAN": 0.29, "HISS": 0.29, "r²SCAN": 0.3}, "part_of_each_relaxation_energy_from_ions_beyond_the_cell_eV": 0.3, "states": [{"charge": 2, "net_spin_μB": 0, "structure_in_HSE06": "One C lies between the sites, with 2 O at 1.28 Å and 1 Ga at 2.07 Å. One Li lies 0.89 Å from a 6-fold site of Ga, with 3 O at 1.76 to 1.89 Å. A 4-fold site of O is empty, 1.85 Å from the C and 2.50 Å from the Li. Those two atoms are 2.47 Å apart. Of the host's other atoms, these have drawn apart: Ga–O from 1.94 to 2.69 Å and Ga–O from 1.94 to 2.69 Å.", "relaxation_energy_eV": {"HSE06": 1.63, "DD-r²SCAN": 1.73, "HISS": 1.76, "r²SCAN": 1.53}, "phonon_energy_meV": {"HSE06": 36, "DD-r²SCAN": 37, "HISS": 38, "r²SCAN": 35}, "Huang_Rhys_factor": {"HSE06": 41.0, "DD-r²SCAN": 42.0, "HISS": 42.0, "r²SCAN": 39.0}}, {"charge": 1, "net_spin_μB": 1, "structure_in_HSE06": "One C lies between the sites, with 2 O at 1.38 Å, 1 Ga at 2.02 Å and 1 Li at 2.11 Å. One Li lies 0.78 Å from a 6-fold site of Ga, with 3 O at 1.78 to 1.92 Å and 1 C at 2.11 Å. A 4-fold site of O is empty, 1.61 Å from the C and 2.41 Å from the Li. Those two atoms are 2.11 Å apart.", "relaxation_is_a_rough_one_from_an_extended_curve_in": "HSE06, DD-r²SCAN, HISS and r²SCAN", "relaxation_energy_eV": {"HSE06": 1.59, "DD-r²SCAN": 1.65, "HISS": 1.69, "r²SCAN": 1.39}, "phonon_energy_meV": {"HSE06": 35, "DD-r²SCAN": 36, "HISS": 37, "r²SCAN": 34}, "Huang_Rhys_factor": {"HSE06": 40.0, "DD-r²SCAN": 41.0, "HISS": 41.0, "r²SCAN": 36.0}}], "electron_capture": {"reaction": "C_O–Li_Ga(+2) + e⁻ → C_O–Li_Ga(+1)", "centre": "attractive", "energy_released_eV": {"HSE06": 0.54, "DD-r²SCAN": 1.22, "HISS": 1.08, "r²SCAN": 0.34}, "barrier_rests_on_an_extended_curve_in": "HSE06, DD-r²SCAN, HISS and r²SCAN", "barrier_on_the_curves_eV": {"DD-r²SCAN": 0.03, "HISS": 0.06}, "Marcus's_barrier_eV": {"HSE06": 0.18, "DD-r²SCAN": 0.03, "HISS": 0.06, "r²SCAN": 0.21}, "absorbed_light_that_frees_the_carrier_eV": {"HSE06": 2.17, "DD-r²SCAN": 2.95, "HISS": 2.84, "r²SCAN": 1.87}, "doubts_on_the_cross_section": "An attractive centre often captures much faster through its hydrogen-like states.", "direct_multiphonon_cross_section_at_300_K_cm²": {"HSE06": 8.4e-17, "DD-r²SCAN": 2.2e-14, "HISS": 7.6e-15, "r²SCAN": 1.8e-17}, "its_range_among_the_hybrids_in_decades": 2.4, "in_HSE06": {"coupling_eV_per_u½Å": 0.023, "coupling_taken_at": "C_O–Li_Ga(+1)", "Sommerfeld_factor_at_300_K": 15.0, "coefficient_at_300_K_cm³_per_s": 1.9e-09, "cross_section_cm²": {"150 K": 8.5e-18, "450 K": 2.6e-16}, "its_activation_energy_near_300_K_eV": 0.08}}, "hole_capture": {"reaction": "C_O–Li_Ga(+1) + h⁺ → C_O–Li_Ga(+2)", "centre": "repulsive", "energy_released_eV": {"HSE06": 3.66, "DD-r²SCAN": 4.32, "HISS": 4.31, "r²SCAN": 2.68}, "Marcus's_barrier_eV": {"HSE06": 0.66, "DD-r²SCAN": 1.03, "HISS": 0.97, "r²SCAN": 0.25}, "emitted_light_eV": {"HSE06": 2.04, "DD-r²SCAN": 2.59, "HISS": 2.55, "r²SCAN": 1.15}, "its_width_at_0_K_eV": {"HSE06": 0.61, "DD-r²SCAN": 0.64, "HISS": 0.65, "r²SCAN": 0.58}, "doubts_on_the_cross_section": "A point charge overstates the repulsion of so heavy or weakly screened a carrier.", "direct_multiphonon_cross_section_at_300_K_cm²": {"HSE06": "under 1e-24", "DD-r²SCAN": "under 1e-24", "HISS": "under 1e-24", "r²SCAN": 8.4e-24}, "in_HSE06": {"coupling_eV_per_u½Å": 0.012, "coupling_taken_at": "C_O–Li_Ga(+1)", "Sommerfeld_factor_at_300_K": 1.4e-05}}, "agreement_between_methods": {"the_level_lies": {"in the gap's upper half": "HSE06, DD-r²SCAN, HISS and r²SCAN"}, "the_lower_barrier_on_the_curves_is": {"the electron's": "HSE06, DD-r²SCAN and HISS", "neither, within 0.05 eV or both too high": "r²SCAN"}, "the_electron's_capture_is": {"not inverted": "HSE06, DD-r²SCAN, HISS and r²SCAN"}, "the_hole's_capture_is": {"inverted": "HSE06, DD-r²SCAN, HISS and r²SCAN"}, "range_of_λ_among_the_hybrids_as_percent_of_its_mean": 7}, "atoms_in_HSE06": {"orbital_that_takes_the_carrier": "By Löwdin's projections at x = 0.5 and one k-point, which can make like atoms differ, it has 51% on C1 (mostly p), 11% on O1 (mostly p) and 11% on O2 (mostly p), and 1% on the half of the atoms that is furthest from the defect.", "bonds_and_near_distances_that_change_most_Å_from_+2_to_+1": ["C1–Li1 2.472 → 2.110", "O2–Li1 2.633 → 2.415", "O1–Li1 2.635 → 2.419", "O1–C1 1.281 → 1.382", "O2–C1 1.285 → 1.384", "Ga4–O8 1.933 → 1.995"], "columns": "atom | place at x = 0, in Å from the defect's middle | move to x = 1, in Å | moments at x = 0 and 1, in μB | Bader charges likewise", "nearest_atoms": ["C1 | 0.38 0.00 -1.13 | -0.07 0.00 0.29 | 0.00 0.52 | 1.28 0.63", "Li1 | -1.44 0.00 0.54 | 0.10 0.00 -0.07 | 0.00 0.03 | 0.89 0.88", "O1 | -0.15 1.11 -1.47 | -0.09 0.06 0.14 | 0.00 0.11 | -1.30 -1.26", "O2 | -0.15 -1.12 -1.46 | -0.09 -0.05 0.14 | 0.00 0.11 | -1.30 -1.26", "O3 | -2.80 0.01 -0.57 | -0.03 0.00 0.07 | 0.00 0.00 | -1.37 -1.36", "O4 | -0.96 1.62 1.37 | -0.01 0.01 0.04 | 0.00 0.01 | -1.36 -1.36", "O5 | -0.95 -1.62 1.38 | -0.02 -0.01 0.03 | 0.00 0.01 | -1.36 -1.36", "Ga1 | 2.43 -0.01 -0.87 | -0.11 0.00 -0.02 | 0.00 0.06 | 1.82 1.78", "Ga2 | 0.82 1.68 2.15 | -0.01 -0.01 -0.01 | 0.00 0.01 | 2.01 2.01", "Ga3 | 0.83 -1.69 2.16 | -0.01 0.01 -0.01 | 0.00 0.01 | 2.01 2.01", "O6 | 2.11 -0.01 -2.68 | 0.03 0.00 -0.03 | 0.00 0.04 | -1.32 -1.34", "O7 | -3.25 -0.01 2.22 | -0.04 0.00 0.05 | 0.00 0.00 | -1.34 -1.34", "Ga4 | -0.88 3.16 0.13 | 0.03 -0.08 -0.06 | 0.00 0.01 | 2.03 2.04", "O8 | -1.00 4.62 1.39 | 0.01 -0.03 -0.03 | 0.00 0.00 | -1.35 -1.35"]}, "curves_in_HSE06": {"columns": "x | Q in u½Å | the cell's energy in eV above its own minimum, of C_O–Li_Ga(+2) | of C_O–Li_Ga(+1). Brackets mark a point that the curve leaves out, as one charge's electrons are changing their state there or before it, and a dash one that wasn't obtained.", "points": ["-1.37 | -4.09 | 2.581 | (3.218)", "-1.00 | -2.98 | 1.395 | (2.018)", "-0.65 | -1.96 | 0.601 | (1.218)", "-0.32 | -0.96 | 0.143 | (0.755)", "0.00 | 0.00 | 0.000 | (0.604)", "0.25 | 0.75 | 0.086 | (0.623)", "0.50 | 1.50 | 0.340 | 0.325", "0.75 | 2.24 | 0.757 | 0.083", "1.00 | 2.99 | 1.330 | 0.000", "1.33 | 3.97 | 2.297 | 0.145", "1.66 | 4.97 | 3.538 | 0.607", "1.99 | 5.97 | 5.011 | 1.412", "2.34 | 6.99 | 6.725 | 2.619"]}, "host_crystal": {"primitive_cell_Å": ["0.0000 3.0398 0.0000", "-1.3888 0.0000 5.6410", "6.1283 -1.5199 0.0022"], "supercell_matrix": [[-2, -2, -1], [-4, 1, 0], [1, -1, -2]], "nearest_image_Å": 12.6, "means_over_directions_in_r²SCAN": {"optical_permittivity": 3.78, "static_permittivity": 11.0, "mean_longitudinal_optical_phonon_meV": 80}, "masses_of_one_band_and_valley_in_HSE06": {"electron": {"density_of_states": 0.27, "harmonic_mean": 0.27}, "hole": {"density_of_states": 3.7, "harmonic_mean": 3.6}}}, "notes_on_the_results": {"notes_with_values_in_HSE06_unless_they_name_another_method": ["In C_O–Li_Ga(+2), C has left its site.", "In C_O–Li_Ga(+1), C has left its site.", "C_O–Li_Ga(+1) is never the lowest charge if another defect of the same atoms counts at -1 (a negative U), by at least 0.21 eV: +2 and -1 are equal at 3.47 eV from the valence band's edge, though their lowest states and its own aren't all on one kind of site.", "When the lowest C_O–Li_Ga(+2) was given an electron, a carrier stayed spread over the cell as it relaxed."]}, "run_times": ["HSE06 relaxation and search for lower electronic states in our DFT code, 4 runs (170 atoms): 21 to 29 s each on one H100.", "HSE06 in our DFT code: both charges' relaxations, the points of both curves, and the searches for lower electronic states (170 atoms): 190 s on one H100.", "HSE06 relaxation of the perfect supercell, and band edges in the primitive cell, in our DFT code (170 atoms): 19 s on one H200.", "HSE06 electron–phonon couplings with the band edges in our DFT code (170 atoms): 115 s on one H100.", "DD-r²SCAN in our DFT code: both charges' relaxations, the points of both curves, and the searches for lower electronic states (170 atoms): 257 s on one H100.", "DD-r²SCAN relaxation of the perfect supercell, and band edges in the primitive cell, in our DFT code (170 atoms): 17 s on one H200.", "HISS in our DFT code: both charges' relaxations, the points of both curves, and the searches for lower electronic states (170 atoms): 280 s on one H100.", "HISS relaxation of the perfect supercell, and band edges in the primitive cell, in our DFT code (170 atoms): 51 s on one H200.", "r²SCAN in our DFT code: both charges' relaxations, the points of both curves, and the searches for lower electronic states (170 atoms): 968 s on 32 vCPUs (AMD EPYC 9755).", "r²SCAN relaxation of the perfect supercell, and band edges in the primitive cell, in our DFT code (170 atoms): 20 s on 32 vCPUs (AMD EPYC)."]}